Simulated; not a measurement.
{"material": "amorphous Zn₆₆Sn₃₄ oxide", "family": "amorphous oxide semiconductors", "design": {"base": "Zn", "second": "Sn", "second_percent": 34, "third": null, "third_percent": 0, "fourth": null, "fourth_percent": 0}, "nominal_atomic_percent": {"O": 57.26, "Sn": 14.53, "Zn": 28.21}, "method": "The learned potential PET-MAD-S 1.6 cooled 6 melts of about 101 atoms (starting temperature 2900 to 3600 K) at 65 to 80 K/ps, with its pressure corrected to DFT's, to 45% of their starting temperature, and then to 300 K in a few ps. r²SCAN+rVV10 then relaxed each glass's atoms and volume at 0 K. Springs kept the hot anions from pairing. So fast a quench leaves more disorder than a real glass has, and the composition may really crystallise or unmix. VASP then calculated the cells in r²SCAN+rVV10 at one k-point, without spin. A cell counts as relaxed if no force is over 0.15 eV/Å. A learned potential proposes how the ions follow a strain or a field, and directions in which it slides are pinned. That can leave one cell's modulus a fifth too high. The moduli are Voigt's averages, an upper bound. Neighbours are counted within 1.32 times the cation's usual distance to its three nearest anions, and their means are over the cations. The mean bond length averages each kind of bond's median. The formation energy is from the elements' crystals and molecules, whose runs had their own cutoff and k-meshes, with no correction. The electrons' responses are plain r²SCAN's. ε∞ is from our DFT code, by perturbation theory on a 3×3×3 mesh, with the cells as VASP had relaxed them. The ions' part of κ is VASP's, with Born charges from a finite field at one k-point. The spectrum is VASP's, of independent electrons on a 3×3×3 mesh, with the empty bands raised by HSE06's shift. Tauc's line is fitted where α is 30,000 to 200,000 per cm, and no gap is given where it ends well below the cells' lowest transitions. The index is at 633 nm, from our DFT code's ε∞, with that spectrum's dispersion.", "check_against_measurements": {"summary": "Against measurements on dense films and bulk glasses of oxides and oxynitrides, this method's mean error, and its root-mean-square error in a change, were: density 1% low and 5% (45 cases); Young's modulus 18% low and 21% (29 cases); index 1% high and 3% (34 cases); dielectric constant κ 3% low and 37% (76 cases); Tauc gap 13% low and 23% (31 cases, and 1 with no value). Over amorphous materials of all sorts, they were 1% high and 2% for 50 bond lengths, and 1% high and 13% for 53 coordination numbers. No formation energy or thermal conductivity was compared. Those cases had ε∞ from VASP's finite field at one k-point, so the index and κ with our DFT code's ε∞ haven't been compared with measurements.", "properties": {"density": {"bar": "met", "least_change_taken_as_resolved": "12%"}, "Young's modulus": {"bar": "missed, with an error in a change of 21% (23% among films), against a bar of 11% and 64% for predicting no change", "least_change_taken_as_resolved": "26%"}, "refractive index": {"bar": "missed, with an error in a change of 4.1% among films, against a bar of 3.5% and 19% for predicting no change", "least_change_taken_as_resolved": "7%"}, "dielectric constant κ": {"bar": "missed, with an error in a change of 37% (45% among films), against a bar of 15% and 90% for predicting no change", "least_change_taken_as_resolved": "57%"}, "mean bond length": {"bar": "missed, with an error in a change of 2.7% among films, against a bar of 2% and 22% for predicting no change", "least_change_taken_as_resolved": "4%"}, "mean coordination number": {"bar": "missed, with an error in a change of 13% (15% among films), against a bar of 10% and 69% for predicting no change", "least_change_taken_as_resolved": "17%"}}}, "density_g_per_cm3": {"mean": 6.143, "standard_error": 0.05, "cells": 6}, "youngs_modulus_gpa": {"mean": 116.288, "standard_error": 3.853, "cells": 6}, "refractive_index": {"mean": 2.155, "standard_error": 0.006, "cells": 4}, "static_dielectric_constant": {"mean": 14.468, "standard_error": 0.505, "cells": 4}, "mean_coordination": {"mean": 4.873, "standard_error": 0.047, "cells": 6}, "mean_bond_length_angstrom": {"mean": 2.028, "standard_error": 0.005, "cells": 6}, "formation_energy_ev_per_atom": {"mean": -1.656, "standard_error": 0.008, "cells": 6}, "reuss_lower_bound_on_youngs_modulus_gpa": 110.667, "neighbours": {"O": {"Sn": {"number": 1.467, "median_distance_angstrom": 2.066}, "Zn": {"number": 2.17, "median_distance_angstrom": 2.002}}, "Sn": {"O": {"number": 5.784, "median_distance_angstrom": 2.066}}, "Zn": {"O": {"number": 4.404, "median_distance_angstrom": 2.002}}}, "notes_on_the_results": {"remarks": ["HSE06's highest filled and lowest empty levels at Γ, which may be a defect's, lie 2.11, 2.20, 2.13, 2.34 eV apart in the cells. It puts the six levels on each side of the gap 1.21 eV further apart, on average, than r²SCAN does.", "No Tauc gap is given, since the fitted line ends below the cells' lowest transitions.", "The cells' own indices are 2.166, 2.154, 2.162, 2.140, and those cells' mean density is 6.156 g/cm³."]}, "run_times": ["r²SCAN response to a field in our DFT code, 4 runs (98 to 103 atoms): 27 to 45 s each on one H100."]}